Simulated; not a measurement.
{"formula": "AgTcCl4", "space_group": "P-1", "property": "refractive index and optical absorption", "method": {"name": "r²SCAN+rVV10 by independent particles, moved to HSE06's gap, without excitons, local fields, phonons or spin–orbit coupling", "program": "dft", "known_error": "We have no test on magnets, and in our tests on 54 other crystals with direct gaps over 1.2 eV, it missed the refractive index measured below the gap by 3% on average."}, "notes": ["In a magnet one shift for all transitions is crude, and those within an ion's own shell, which colour many such crystals, are missing. Local fields would lower the index and the absorption most for light polarised perpendicular to its layers. In our tests on four layered semiconductors, that index less the one within the layers was 0.2 to 0.6 too high, so a large birefringence may be half the real one, and a small one many times too small or of the wrong sign.", "The onsets share the error of HSE06's gap. In our one test on a magnet of a 4d or 5d metal HSE06's gap was about 2 eV wider than the measured one, and in 44 magnetic insulators of 3d metals it missed by 0.7 eV on average.", "The remaining notes are on the crystal's structure and ground state.", "Without a U, the gap in r²SCAN+rVV10 of a compound with moments on an open d shell can be several times too narrow.", "r²SCAN+rVV10 can choose the wrong magnetic order, or give one to a crystal that really has none."], "caution": "The crystal's structure or ground state is in some doubt; see the notes after the results.", "values": {"refractive_index_at_long_wavelengths": 2.28, "electronic_permittivity": 5.2, "refractive_index_at_589_nm": 2.46, "refractive_index_at_589_nm_by_polarisation": {"at 30° from b": 2.38, "at 62° from b": 2.46, "at 16° from a": 2.55}, "birefringence_at_long_wavelengths": 0.108, "birefringence_at_589_nm": 0.169, "abbe_number": null, "onset_of_direct_absorption_at_1_per_μm_eV": 2.62, "onset_above_band_gap_eV": 0.03, "onset_of_direct_absorption_at_10_per_μm_eV": 2.71, "direct_absorption_at_589_nm_per_μm": 0, "efficiency_of_an_ideal_solar_cell_0.5_μm_thick_by_direct_absorption_percent": 10.1}, "structure": {"cell": {"a": 6.89, "b": 6.714, "c": 7.574, "alpha": 63.93, "beta": 62.53, "gamma": 75.75}, "sites": [["Ag", "2i", 0.1765, 0.0976, 0.1027], ["Tc", "2i", 0.47, 0.1755, 0.4741], ["Cl", "2i", 0.1154, 0.2057, 0.7307], ["Cl", "2i", 0.2057, 0.6719, 0.7998], ["Cl", "2i", 0.3148, 0.321, 0.2287], ["Cl", "2i", 0.4165, 0.7854, 0.2931]], "relaxed_in": "r²SCAN+rVV10", "starting_structure": "a calculated one from the Alexandria database"}, "ground_state": {"method": "r²SCAN+rVV10", "program": "dft", "energy_above_hull_meV_per_atom": 12, "magnetic_order": "antiferromagnetic"}, "notes_on_the_results": {"notes": ["Every transition is moved up by 1.11 eV, which makes the least direct gap 2.62 eV, as in HSE06. The band gap in HSE06 is 2.59 eV, and without phonons nothing is absorbed between the two.", "The transition across r²SCAN+rVV10's least direct gap is weak: its Kane energy 2|p|²/m is 0.06 eV, as a mean over polarisations. The first transition at that point whose mean Kane energy is 1 eV or more lies 2.07 eV higher. But absorption is strong just above that gap, so the transition across the least direct gap doesn't describe the edge.", "The polarisations' onsets lie close together: their spread, from where one reaches 1 per μm to where all do, is 0.02 eV.", "Up to 10 eV, the mean ε₂, smoothed by 0.1 eV, has 5 peaks, of which the lowest in energy and the most prominent are 1.7 at 2.8 eV, 5.2 at 3.9 eV, 4.9 at 5.4 eV and 5.4 at 6.6 eV.", "The mean index rises by 0.2925 from 656 to 486 nm, for an Abbe number of 5.0, which doesn't count, since the crystal absorbs at or near those wavelengths.", "Sunlight (AM1.5G) offers 5.2 mA/cm² above the band gap of 2.59 eV, of which a film 500 nm thick on a mirror, with no reflection at its front, absorbs 4.8. With only the radiative loss of a perfect absorber with that gap, a film's efficiency would be 10.1%.", "The remaining notes are on the crystal's structure and ground state.", "The crystal's relaxation moved far from the starting structure."]}, "run_times": {"this_property": ["HSE06 single point with band energies (24 atoms, 18 k-points, bands at 8 k-points, spin-polarised): 59 s on 32 vCPUs (Intel Xeon).", "r²SCAN+rVV10 single point with independent-particle optics (24 atoms, 80 k-points, 247 bands, k·p interpolation between the k-points, spin-polarised): 3.9 min on 16 vCPUs (Intel Xeon).", "r²SCAN+rVV10 single point with independent-particle optics (24 atoms, 80 k-points, 1 k-point for the optics, 61 empty bands, spin-polarised): 2.4 min on 16 vCPUs (Intel Xeon).", "Together these used 2.2 vCPU-hours."]}}